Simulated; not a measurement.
{"formula": "CoPdO2", "space_group": "R-3m", "property": "the elastic constants, and the bulk, shear and Young's moduli", "method": {"name": "small strains, starting from the crystal as relaxed in PBEsol", "program": "our DFT code", "run_in": "PBEsol", "as_run": ["Our DFT code strained the relaxed crystal, in PBEsol."], "by_quantity": ["bulk modulus: PBEsol, Hill's mean"], "in_general": "The cell is strained slightly along each independent direction, its atoms are relaxed, and the elastic constants are read from the stresses, in the ground state's own method and magnetic order. The moduli are Hill's means for a dense polycrystal at 0 K. They say how a perfect crystal gives at first, and nothing of when it yields or breaks. Our DFT code, VASP or ABINIT gives the forces and stresses, and our own scripts fit the constants to them. Outside our DFT code they also relax the atoms, and they correct VASP's stress for its cutoff."}, "notes": ["Our DFT code strained the relaxed crystal, in PBEsol."], "structure": {"cell": {"a": 2.815, "c": 17.62}, "sites": [["Co", "3a", 0, 0, 0], ["Pd", "3b", 0, 0, 0.5], ["O", "6c", 0, 0, 0.3874]], "relaxed_in": "PBEsol", "starting_structure": "a calculated one from the Materials Project"}, "values": {"bulk_modulus_in_GPa": 233, "shear_modulus_in_GPa": 91, "Young's_modulus_in_GPa": 242}, "notes_on_the_results": {"notes": ["Elastic constants in GPa (atoms relaxed under strains of about 2%, x along a and y in the plane of a and b): C₁₁ = 339, C₁₂ = 138, C₁₃ = 158, C₃₃ = 574, C₄₄ = 61.5, C₁₄ = −5.8.", "A polycrystal, by Hill's mean: bulk modulus 233 GPa, shear modulus 91.1 GPa, Young's modulus 242 GPa, Poisson's ratio 0.33."]}, "run_times": {"this_calculation": ["Our DFT code, PBEsol relaxation in a fixed cell for the elastic constants, 4 runs (4 atoms, 26×26×26 k-mesh): from 45 s (3 steps) to 1.9 min (4 steps) on 16 vCPUs, summing to 4.9 min."]}}